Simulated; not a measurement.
{"formula": "Na3Bi2CrSe6", "space_group": "C2/m", "property": "Bader charges", "method": {"name": "r²SCAN+rVV10, with Bader's analysis of the density", "program": "our DFT code", "known_error": "In our tests on over 100 crystals, our DFT code's and VASP's mean charges of an element differed by 0.01 e in the median, and by about 0.3 e at most, in perchlorates, where our DFT code's match a calculation with all the electrons."}, "notes": ["A Bader charge is not an oxidation state: in a salt it's usually smaller, and in an alloy it also counts how the atoms share the space.", "Our own script averages the atoms' charges, and gives any maximum of the density on a bond between two like atoms of a non-metal or metalloid to those atoms.", "The values leave out spin–orbit coupling.", "The remaining notes are on the crystal's structure and ground state.", "Without a U, the gap in r²SCAN+rVV10 of a compound with moments on an open d shell can be several times too narrow.", "r²SCAN+rVV10 can choose the wrong magnetic order, or give one to a crystal that really has none."], "structure": {"cell": {"a": 7.022, "b": 12.175, "c": 7.274, "beta": 109.05}, "sites": [["Na", "2a", 0, 0, 0], ["Na", "4g", 0, 0.3234, 0], ["Bi", "4h", 0, 0.165, 0.5], ["Cr", "2d", 0, 0.5, 0.5], ["Se", "4i", 0.2786, 0, 0.7268], ["Se", "8j", 0.2257, 0.3503, 0.7272]], "relaxed_in": "r²SCAN+rVV10", "starting_structure": "a calculated one from the Alexandria database"}, "values": {"mean_charges_e": {"Na": 0.85, "Bi": 1.17, "Cr": 1.31, "Se": -1.04}, "mean_basin_volumes_Å3": {"Na": 9.7, "Bi": 23.1, "Cr": 11.3, "Se": 34.5}}, "ground_state": {"method": "r²SCAN+rVV10", "program": "our DFT code", "energy_above_hull_meV_per_atom": 37, "magnetic_order": "ferromagnetic"}, "run_times": {"this_property": ["Our DFT code, r²SCAN+rVV10 single point with Bader charges (12 atoms, 160 k-points, spin-polarised): 55 s on 16 vCPUs (Intel Xeon)."]}}